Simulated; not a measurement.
{"formula": "BaCO3", "space_group": "Pnma", "property": "point defect", "of": {"defect": "La on Ba's site"}, "method": {"name": "HSE06 supercell at one k-point, with the atoms held where r²SCAN left them after a search in PBEsol, and corrected for its size", "program": "VASP 6.6.1, with our DFT code for the band gap and the permittivities, and pydefect 0.10.1 for the correction", "known_error": "Twenty donors' levels were 0.13 eV from measured ones on average, but the eight deeper than 0.1 eV were 0.3 off and the worst 1.2."}, "notes": ["Charges from +1 to −1 were calculated, in a supercell of 80 atoms whose images lie 11.0 Å apart. There, at one mean-value k-point, away from Γ, VASP relaxed twelve defect structures with PBEsol, and then, with r²SCAN, the best at each charge that the defect held. A relaxation stops, often at its first step in the second functional, once it is predicted to gain under 4 meV more in the first or 8 meV in the second, and that gain is counted. One that runs out of steps may have up to 50 meV left. The size correction (after Kumagai and Oba) uses a static permittivity of 6.9 to 7.8 by axis.", "Where La has a partly filled d or f shell, its levels are less sure, since its structures and spins come from semilocal functionals, and a hybrid too can misplace such a shell.", "This La has its usual valence at a charge of +1, so at −1 the last electrons may be trapped on the host's atoms beside it. Only the nearest neighbours are listed, so longer bonds may be left out.", "The remaining notes are on the crystal's structure and ground state.", "The gap in r²SCAN is typically 20 to 30% too narrow, by our tests."], "caution": "Some of these results are doubtful; see the notes after them.", "structure": {"cell": {"a": 6.396, "b": 5.332, "c": 8.948}, "sites": [["Ba", "4c", 0.2458, 0.25, 0.0838], ["C", "4c", 0.0823, 0.25, 0.7441], ["O", "4c", 0.0892, 0.25, 0.6001], ["O", "8d", 0.0825, 0.0406, 0.8163]], "relaxed_in": "r²SCAN", "starting_structure": "a measured one from the Crystallography Open Database"}, "values": {"host_band_gap_eV": 6.27, "stable_charges": null, "transition_levels": [{"charges": "+1/-1", "above_valence_band_eV": null, "below_conduction_band_eV": null}]}, "ground_state": {"method": "r²SCAN", "program": "our DFT code", "energy_above_hull_meV_per_atom": 0, "magnetic_order": "none"}, "notes_on_the_results": {"notes": ["VASP then ran HSE06 on three of the defect's structures and on the perfect cell, with the atoms held. Those are the states that were stable in r²SCAN or might become so, with any other spin that lay lowest in PBEsol but that neither of the two could hold, and the hybrid hasn't tested any other charge. The valence-band top is the perfect cell's highest level, moved by r²SCAN's step from its k-point to the true top, and the gap of 6.3 eV is HSE06's by our DFT code.", "The study in r²SCAN has these doubts. At a charge of 0 the electron settles on La, whose empty 4f levels r²SCAN puts too low, so that charge's energy and levels aren't settled. Whether a charge more negative than 0 is stable isn't known, since that turns on an energy that this method can't give. The hybrid ran only on its structures, so a level beside a charge of 0 isn't settled here either.", "As the Fermi level rises through the gap, the defect's charge seems to go from +1 to −1. (+1/−1) isn't settled: at a charge of 0, the study in r²SCAN, with self-interaction taken out, traps its electron, and the hybrid binds it less than that study does, and by under 0.6 eV if at all, on a structure from that study. Whatever that state's energy, the charges +1 and −1 cross 4.85 eV above the valence-band top and 1.42 eV below the conduction-band bottom, so the donor level is at least that deep. The charge of −1 may not be stable at all, since the state at a charge of 0 may lie lower.", "Counting from the valence-band top, the study from r²SCAN's energies, in the same gap, has (+1/0) at 4.32 eV; (0/−1) unsettled at 5.19 eV. That study's energy at a charge of 0 isn't plain r²SCAN's, whose self-interaction tends to spread a carrier. The trapped electron's energy is taken from its orbital, as calculated in the same structure without that carrier. Not all of that study's levels are settled.", "At a charge of +1, it has 9 O at 2.54 to 2.68 Å and 3 C at 3.04 Å, where Ba had 9 O at 2.74 to 2.87 Å and 3 C at 3.22 Å. At a charge of −1, it has 9 O at 2.33 to 2.79 Å and 3 C at 2.84 to 3.16 Å, where Ba had 9 O at 2.74 to 2.87 Å and 3 C at 3.22 Å, and 2 C atoms have moved 0.8 Å off their sites.", "With self-interaction taken out, the study in r²SCAN traps an electron 1.96 eV from the conduction-band bottom, at a charge of 0. Methods can differ by half an eV or more on such a carrier, even on one structure.", "These further numbers aren't settled. A state at a charge of 0 isn't counted, since a carrier is bound less than in r²SCAN with its self-interaction taken out. If it is counted, then by HSE06's own states, at +1, 0 and −1, the metastable (+1/0) lies 0.28 eV below the conduction-band bottom.", "HSE06 often makes so wide a gap too narrow, by a few tenths of an eV or, in the widest, by over 2 eV, so levels may lie further from one edge or both than is given, and one just inside the true gap may be missed."]}, "run_times": {"this_property": ["Our DFT code, r²SCAN single point (20 atoms, 36 k-points): 11 s on 4 vCPUs (AMD EPYC).", "Our DFT code, HSE06 single point (20 atoms, 24 k-points): 39 s on 16 vCPUs (AMD EPYC).", "Our DFT code, r²SCAN single point with band energies (20 atoms, 90 k-points, bands at 4 k-points): 13 s on 4 vCPUs (AMD EPYC).", "Our DFT code, r²SCAN DFPT Γ-point phonons, permittivity and Born charges with their ground state (20 atoms, 36 k-points, further k-points of its own for the field's response): 31 s on 16 vCPUs (AMD EPYC).", "pydefect, finite-size charge corrections, 22 runs: 2 to 4 s each on 4 vCPUs, summing to 54 s.", "Its runs, timed or not, include those on the perfect crystal, and the semilocal search for the defect's structures."]}}